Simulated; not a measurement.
{"formula": "PtS2", "space_group": "P-3m1", "property": "relaxed structure and ground state", "method": {"name": "r²SCAN", "program": "ABINIT 10.8.3", "in_general": "The crystal is relaxed with density functional theory in ABINIT, a plane-wave PAW code, using r²SCAN, a meta-GGA functional, with spin. DFT starts from a learned potential's guess (PET-MAD or PET-OMat) where that lies near the starting structure, and from the starting structure too where the guess goes far. A few collinear magnetic orders are tried wherever a moment survives, and the relaxation keeps the starting symmetry unless such an order lowers it. All this is at 0 K, for perfectly ordered crystals, without zero-point energy, spin–orbit coupling, a Hubbard U or long-range dispersion forces. ABINIT's PAW files are the JTH set, which was made with PBE."}, "structure": {"cell": {"a": 3.553, "c": 5.598}, "sites": [["Pt", "1a", 0, 0, 0], ["S", "2d", "1/3", "2/3", 0.2207]], "relaxed_in": "r²SCAN", "starting_structure": "a measured one from the Crystallography Open Database", "before_relaxation": {"space_group": "P-3m1", "cell": {"a": 3.537, "c": 5.019}, "sites": [["Pt", "1a", 0, 0, 0], ["S", "2d", "1/3", "2/3", 0.25]]}}, "values": {"volume_Å3_per_atom": 20.4, "density_g_per_cm3": 7.03, "formation_energy_eV_per_atom": -0.435, "band_gap_eV": 1.17, "least_direct_gap_eV": 1.33, "magnetic_order": "none"}, "measured": ["Measured at an unlisted temperature: a = 3.537 Å and c = 5.019 Å (Zeitschrift für Physikalische Chemie, Abteilung B: Chemie der Elementarprozesse, Aufbau der Materie 2, 349, 1929; COD 1541044). Cells that old were often given in kX units, and so may be 0.2% too short. The relaxed volume is 12.6% larger. In the measured cell, the relaxed fractional coordinates put every atom within 0.15 Å of its measured place."], "notes_on_the_results": {"notes": ["Relaxed PtS₂: space group P-3m1, 3 atoms in the primitive cell, 20.40 Å³ per atom, 7.03 g/cm³", "Neighbours: Pt has 6 S at 2.39 Å [PtS₆ octahedron, angles 84 to 96°]. S has 3 Pt at 2.39 Å. The shortest Pt–Pt distance is 3.55 Å.", "The strongest bonds, judged by their lengths, form layers, and the shortest contact between those is S–S at 3.74 Å.", "Formation energy: −0.435 eV per atom, from fcc Pt (space group Fm-3m) and orthorhombic S₈ (space group Fddd).", "Magnetism: no moments survive from a start with parallel spins.", "Band gap (r²SCAN): 1.17 eV, indirect, from a point near k = (0, 0.17, 0.18) to a point near k = (0.01, 0.26, 0.32). At their nearest, the two edges' k-points lie 0.24 Å⁻¹ apart. The least direct gap is 1.33 eV, at a point near k = (0, 0.25, 0.28). Here k is in the reciprocal axes of the conventional cell."]}, "run_times": {"this_calculation": ["ABINIT, r²SCAN single point (3 atoms, 100 k-points, spin-polarised, light settings): 44 s on 16 vCPUs (AMD EPYC).", "The learned potential PET-OMat, finite-difference Hessian to precondition DFT's relaxation, 2 runs (3 atoms): 8 to 9 s each on 4 vCPUs (AMD EPYC).", "ABINIT, r²SCAN relaxation, 2 runs (3 atoms): 70 s (100 k-points, 3 steps) and 2.1 min (450 k-points, 4 steps) on 16 vCPUs.", "ABINIT, r²SCAN single point with band energies (3 atoms, 196 k-points, bands at 216 k-points): 51 s on 16 vCPUs (Intel Xeon).", "Together these used 80 vCPU-minutes."]}}